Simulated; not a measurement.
{"formula": "Ba5V3O12F", "space_group": "P6_3/m", "property": "surface energy and band edges", "of": {"face": "(0 0 0 1)", "termination": "half a plane of Ba, with 3 O at 0.61 Å beneath it as cut"}, "method": {"name": "r²SCAN on a slab, with HSE06 for the band edges that are marked so", "program": "dft", "known_error": "In our tests on ten faces, ionisation energies were on average 0.4 eV off in HSE06 and 0.8 in r²SCAN, and up to 1.1 and 1.7 too low (MgO), and seven faces' affinities 0.3 and 0.4 eV off on average, and up to 0.9 and 1.2; the surface energy is untested."}, "notes": ["The band edges are the crystal's own, and leave out the face's states in the gap.", "The cut leaves half of one plane on each side, and a face that ends in a whole plane can have very different values.", "The cut breaks 12.7 Ba–O (2.72 to 2.73 Å) bonds per nm², for the two new faces together.", "The slab is bare and stoichiometric. A learned potential (PET-OMat) chose its cut and starting positions, from which r²SCAN relaxed it, with its middle held. A reconstruction may have been missed.", "The remaining notes are on the crystal's structure and ground state.", "In our tests on thirteen oxides of pentavalent V, the gap in r²SCAN was from 13% narrower than the measured one to 30% wider, and more often wider."], "values": {"surface_energy_J_per_m2": 0.5, "ionisation_energy_eV": 5.71, "electron_affinity_eV": 1.25, "ionisation_energy_hse06_eV": 6.43, "electron_affinity_hse06_eV": 0.74, "gap_at_face_eV": 4.29, "filled_surface_states_above_valence_top_eV": 0.16, "tensile_surface_stress_averaged_over_directions_N_per_m": 0.2, "outer_atoms_move_out_from_slab_middle_A": {"Ba": -0.23}}, "structure": {"cell": {"a": 10.448, "c": 7.871}, "sites": [["Ba", "4f", "1/3", "2/3", 0.0006], ["Ba", "6h", 0.0151, 0.2552, 0.25], ["V", "6h", 0.4015, 0.3677, 0.25], ["O", "6h", 0.1549, 0.6739, 0.25], ["O", "6h", 0.5339, 0.1249, 0.25], ["O", "12i", 0.0918, 0.3466, 0.5765], ["F", "2a", 0, 0, 0.25]], "relaxed_in": "r²SCAN", "starting_structure": "a calculated one from the Materials Cloud three-dimensional crystals database, as copied in the data set Massive Atomic Diversity", "slab": {"atoms": 126, "thickness_A": 23.6, "surface_cell": {"a": 10.45, "b": 10.45, "gamma": 120.0}}}, "ground_state": {"method": "r²SCAN", "program": "dft", "energy_above_hull_meV_per_atom": 0, "magnetic_order": "none"}, "run_times": {"this_property": ["The learned potential PET-OMat, first guess at the structure, which DFT may not use (42 atoms): 14 s on 4 vCPUs (AMD EPYC).", "The learned potential PET-OMat, screening and relaxations of candidate slabs, 4 runs: from 2.8 min (at most 128 atoms, 1 face) to 17 min (at most 128 atoms, 9 faces) on 16 vCPUs (AMD EPYC), summing to 39 min.", "r²SCAN relaxation in a fixed cell, 6 runs (cell with vacuum): from 35 s (84 atoms, 4 k-points, 7 steps) to 3.0 min (126 atoms, 6 k-points, 7 steps) on 16 vCPUs (AMD EPYC), summing to 8.7 min.", "r²SCAN single point, 10 runs (cell with vacuum): from 15 s (84 atoms, 4 k-points) to 99 s (126 atoms, 6 k-points) on 16 vCPUs (AMD EPYC), summing to 7.3 min.", "r²SCAN single point, 3 runs (42 atoms): from 20 s (16 k-points) to 36 s (20 k-points) on 4 vCPUs (AMD EPYC), summing to 83 s.", "r²SCAN single point with band energies, 3 runs (126 atoms, cell with vacuum): from 65 s (4 k-points, bands at 6 k-points) to 3.9 min (6 k-points, bands at 17 k-points) on 16 vCPUs (AMD EPYC), summing to 7.7 min.", "r²SCAN single point with band energies (42 atoms, 12 k-points, bands at 1 k-point): 15 s on 4 vCPUs (AMD EPYC).", "HSE06 single point with band energies (42 atoms, 12 k-points, bands at 2 k-points): 78 s on 16 vCPUs (Intel Xeon).", "HSE06 single point, 3 runs (84 atoms, cell with vacuum): from 94 s (2 k-points) to 3.0 min (4 k-points) on 16 vCPUs (AMD EPYC), summing to 6.2 min.", "Together these used 19 vCPU-hours.", "These runs were for 3 cuts of its faces together."]}}